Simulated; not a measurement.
{"formula": "YBi2Cu2O4Se2", "space_group": "I4/mmm", "property": "Raman spectrum", "method": {"name": "harmonic modes at Γ, from force constants by displacements in r²SCAN+rVV10", "program": "The DFT code, with our own scripts for the modes and their symmetries", "known_error": "In our tests on 8 metals, half of 23 measured Raman lines were met within 2.1%, but three were 13 to 15% off."}, "notes": ["Only a few kinds of bond are examined in naming a mode's motion, so it may also stretch others.", "The lines' areas aren't calculated.", "The k-points can move a metal's low modes far: in our tests a denser mesh raised one by half in one metal, and made a large imaginary one real in another.", "The vibrations are calculated without spin–orbit coupling, which can shift them with such heavy atoms."], "caution": "Some of these results are doubtful; see the notes after them.", "structure": {"cell": {"a": 3.85, "c": 24.57}, "sites": [["Y", "2a", 0, 0, 0], ["Bi", "4e", 0, 0, 0.3986], ["Cu", "4d", 0, 0.5, 0.25], ["O", "8g", 0, 0.5, 0.056], ["Se", "4e", 0, 0, 0.1889]], "relaxed_in": "r²SCAN+rVV10", "starting_structure": "a measured one from the Crystallography Open Database"}, "values": {"lines_allowed_by_symmetry": 10, "strongest_line_cm-1": null, "strongest_line_percent_of_area": null, "strongest_line_efficiency_1e-9_per_cm_per_sr": null, "total_efficiency_1e-9_per_cm_per_sr": null, "lines": [{"frequency_cm-1": 58, "symmetry": "Eg", "kinetic_energy_and_motion": "Bi 93%"}, {"frequency_cm-1": 92, "symmetry": "Eg", "kinetic_energy_and_motion": "Cu 49%, Se 48%"}, {"frequency_cm-1": 121, "symmetry": "A1g", "kinetic_energy_and_motion": "Bi 95%"}, {"frequency_cm-1": 126, "symmetry": "B1g", "kinetic_energy_and_motion": "Cu 100%"}, {"frequency_cm-1": 176, "symmetry": "Eg", "kinetic_energy_and_motion": "Cu 50%, Se 50%"}, {"frequency_cm-1": 191, "symmetry": "A1g", "kinetic_energy_and_motion": "Se 99%"}, {"frequency_cm-1": 281, "symmetry": "Eg", "kinetic_energy_and_motion": "O 96%; stretches Bi–O and Y–O"}, {"frequency_cm-1": 432, "symmetry": "B1g", "kinetic_energy_and_motion": "O 100%; stretches Y–O and Bi–O"}, {"frequency_cm-1": 471, "symmetry": "Eg", "kinetic_energy_and_motion": "O 100%; stretches Bi–O and Y–O"}, {"frequency_cm-1": 547, "symmetry": "A1g", "kinetic_energy_and_motion": "O 96%; stretches Y–O and Bi–O"}], "optical_modes_by_where_symmetry_allows_them": {"Raman": "3A1g + 2B1g + 5Eg", "infrared": "4A2u + 5Eu", "neither Raman nor infrared": "B2u"}}, "ground_state": {"method": "r²SCAN+rVV10", "program": "dft", "energy_above_hull_meV_per_atom": 0, "magnetic_order": "none"}, "notes_on_the_results": {"notes": ["In r²SCAN+rVV10 the crystal has no gap, so any laser would be in resonance.", "A separate calculation of its harmonic spectrum, by frozen waves, found no imaginary mode at its own wavevectors.", "The remaining notes are on the crystal's structure and ground state.", "The ground state's Fermi level lies about 0.3 eV below a gap of about 0.6 eV, with 1 hole between them for every 11 atoms."]}, "run_times": {"this_property": ["r²SCAN+rVV10 finite-difference Γ-point phonons with their ground state (11 atoms, 484 k-points): 10 min on 16 vCPUs (AMD EPYC)."]}}